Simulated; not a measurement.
{"title": "On bare α-Al₂O₃(0001), BBr₃ hands one Br to one Al atom, while the rest of it bonds to an O atom", "sort": "barrier of a ligand's transfer to an oxide", "process": "A model of a step in thermal atomic layer etching. Materials and reagents are varied systematically, so this pair needn't be a known or workable etch.", "equation": "O* + BBr₃ → O–BBr₂* + Br*", "notation": "A star marks what is bound to the surface. Each gas is the one written molecule, though some would condense or form dimers, as those of Al and Ga do strongly.", "surface": "bare α-Al₂O₃(0001). The reacting atom is one of the top Al atoms, chosen for its low coordination. It starts with 3 O as neighbours. Only paths that hand the ligand to that atom were searched.", "series": [{"series": "On oxides, BBr₃ hands one Br to a metal atom, while the rest of it bonds to an O atom", "what_changes": "the surface", "here": "bare α-Al₂O₃(0001)"}], "method": {"slab": "The slab was cut from the bulk crystal, with 4 Al–O₃–Al layers, of which the lowest is held. Its back is bare and relaxed. For this record DFT relaxed all but the 35 held atoms of the slab's 140 (Al₅₆O₈₄), in a periodic cell of 12.58 by 12.58 Å at 120° (1.37 nm²) that is 22.5 Å high.", "dft": "Plane-wave PAW DFT, with a cutoff of 540 eV (around which the plane waves fade out), the Γ point alone, Gaussian smearing of 0.02 eV and a dipole correction. Each gas is one molecule in a box, at the same cutoff. Structures were converged on r²SCAN+rVV10's own forces, to 0.03 eV/Å unless a doubt says otherwise, by our optimiser, in which a learned potential only chooses the next point. Each energy is then a single point with a search for lower electronic states, magnetic ones included. The values in HSE06-D3(BJ), rev-vdW-DF2, RPBE and ωB97M-V are such single points on r²SCAN+rVV10's structures, and not those methods' own minima or saddles. RPBE has no dispersion term, so can put a state that dispersion binds, as it does a large adsorbed molecule, far too high.", "search": "Paths were searched with the potential PET-MAD (PET-MAD-S 1.6, learned from r²SCAN without spin), with D3(BJ) added. From 24 choices of reacting atoms it relaxed 194 poses with the bonds half made, tried to climb from 12 of them to saddles, and drove the bonds from 20 other starts, and found 32 paths, repeats included. The choices were of these sorts: B goes to a bridging O of the same Al atom; B goes to a bridging O that isn't bonded to that Al atom. 4 of the lowest paths were then tried in DFT. Each saddle has a negative curvature in DFT, and was followed down on both sides. A lower path, or another reaction altogether, may exist. Any barrier between the gas and the path's start wasn't searched for in DFT. The chosen path began with the reagent's centre already on the anion, so DFT also sought the way there, by drawing that bond apart. The given path starts with the steps that it found.", "zero_point_terms": "They are harmonic, from the vibrations of 10 atoms at and around the reacting bonds, with all the others held.", "warnings": "The optimiser's points go through the program's interface for dynamics, which can warn of a trajectory's energy whenever the search jumps to an unrelated structure. A real change of electronic state at a given structure shows against its single point, and is then listed as a doubt."}, "known_errors": ["This sort of step hasn't been checked against measurements on surfaces.", "A search with twice the effort and another seed led DFT to a highest saddle or a product over 0.1 eV lower in 8 of 28 repeated cases (by up to 1.19 eV), and to another sort of outcome in 3. On bare oxides alone, it found a lower one in 4 of 7. A finer k-mesh changed 14 cases' energies by 0.003 eV on average (0.4% of their mean size), and by at most 0.01.", "Molecules and crystals passed our check of the changes between like cases, against measured or tabulated enthalpies, which include the vibrations that these energies lack. r²SCAN+rVV10's mean errors, with their shares of the enthalpies' mean size, were 0.17 eV (5%) for 19 sublimations of halides, 0.10 eV (9%) for 13 gaseous dimers and adducts, 0.31 eV (33%) for 9 gas reactions that each exchange two to four F for Cl (half of it from InF₃ alone) and 0.33 eV (35%) for 4 reactions that form gaseous acetylacetonates. In the first two groups its values mostly lie above the enthalpies. On r²SCAN+rVV10's structures the four shares were 4, 8, 50 and 52% in HSE06-D3(BJ); 11, 10, 39 and 46% in rev-vdW-DF2; 43, 42, 41 and 53% in RPBE; 4, 5, 35 and 24% in ωB97M-V.", "Energies are electronic ones, extrapolated to no smearing, with no zero-point, thermal or entropy terms and no spin–orbit coupling. They hold for this slab and coverage, and the slab's size wasn't varied for this case.", "Products in which the halogen has also taken the site of one of the surface's O weren't sought, so the series leave out the few that turned up. "], "reacting_bonds": {"site_and_mechanism": "B goes to a bridging O of the same Al atom", "bonds_to_form": ["Br144–Al139", "B141–O118"], "bonds_to_break": ["B141–Br144"], "bonds_free_to_break_or_stay": ["O118–Al139"]}, "outcome": "Two saddles were found on the path.", "values": [{"quantity": "barrier", "definition": "The energy of saddle 2 less that of intermediate 1. It's the path's largest rise from a minimum to a later saddle.", "eV": {"r²SCAN+rVV10": 0.12, "HSE06-D3(BJ)": 0.15, "rev-vdW-DF2": 0.12, "RPBE": 0.06, "ωB97M-V": 0.09}, "agreement": "The slab's 4 methods with dispersion span 0.06 eV, or 50% of r²SCAN+rVV10's value.", "zero_point_term_to_add_eV": {"r²SCAN+rVV10": -0.01}}, {"quantity": "saddle's energy from the gas", "definition": "The energy of saddle 1 less that of the reactants apart. It's negative where the saddle lies below the gas's level.", "eV": {"r²SCAN+rVV10": -0.7, "HSE06-D3(BJ)": -0.89, "rev-vdW-DF2": -0.59, "RPBE": 0.41, "ωB97M-V": -0.72}, "agreement": "The slab's 4 methods with dispersion agree on the sign, and span 0.30 eV, or 43% of r²SCAN+rVV10's value. RPBE, without dispersion, has the opposite sign to r²SCAN+rVV10.", "zero_point_term_to_add_eV": {"r²SCAN+rVV10": -0.02}}, {"quantity": "reverse barrier", "definition": "The energy of saddle 1 less that of the path's end. It's the largest such rise on the way back from the path's end.", "eV": {"r²SCAN+rVV10": 2.62, "HSE06-D3(BJ)": 2.59, "rev-vdW-DF2": 2.56, "RPBE": 2.7, "ωB97M-V": 2.61}, "agreement": "The slab's 4 methods with dispersion span 0.06 eV, or 2% of r²SCAN+rVV10's value.", "zero_point_term_to_add_eV": {"r²SCAN+rVV10": -0.04}}, {"quantity": "largest rise", "definition": "Each method's own largest rise from one state to a later one, between the reactants and the products, among the states that it calculated. In r²SCAN+rVV10 it's from intermediate 1 to saddle 2.", "eV": {"r²SCAN+rVV10": 0.12, "HSE06-D3(BJ)": 0.15, "rev-vdW-DF2": 0.12, "RPBE": 0.41, "ωB97M-V": 0.09}, "agreement": "The slab's 4 methods with dispersion span 0.06 eV, or 50% of r²SCAN+rVV10's value.", "zero_point_term_to_add_eV": {"r²SCAN+rVV10": -0.01}}, {"quantity": "adsorption energy", "definition": "The energy of intermediate 1 less that of the reactants apart. It's negative where the gas binds. That state is a chemically bound adduct, with B141–O118 formed. Only places near the reacting sites were searched.", "eV": {"r²SCAN+rVV10": -2.45, "HSE06-D3(BJ)": -2.61, "rev-vdW-DF2": -2.29, "RPBE": -1.28, "ωB97M-V": -2.43}, "agreement": "The slab's 4 methods with dispersion agree on the sign, and span 0.32 eV, or 13% of r²SCAN+rVV10's value. RPBE, without dispersion, has the same sign as r²SCAN+rVV10.", "zero_point_term_to_add_eV": {"r²SCAN+rVV10": 0.01}}, {"quantity": "reaction energy", "definition": "The energy of the path's end less that of the reactants apart. It's negative where the step releases energy. The product is the minimum in which this path ends, and may not be the lowest.", "eV": {"r²SCAN+rVV10": -3.32, "HSE06-D3(BJ)": -3.47, "rev-vdW-DF2": -3.14, "RPBE": -2.29, "ωB97M-V": -3.33}, "agreement": "The slab's 4 methods with dispersion agree on the sign, and span 0.33 eV, or 10% of r²SCAN+rVV10's value. RPBE, without dispersion, has the same sign as r²SCAN+rVV10.", "zero_point_term_to_add_eV": {"r²SCAN+rVV10": 0.02}}], "rate_constants": {"about": "log₁₀ of rates in s⁻¹ over one saddle at one site, by harmonic transition-state theory. Each takes its method's energies, and r²SCAN+rVV10's quantum vibrations of the atoms that the zero-point terms cover, with those under 50 cm⁻¹ raised to that. The spread is that of the methods with dispersion. It isn't the whole error, since tunnelling, other paths, anharmonic motion and the other atoms' entropy are left out. None is given where a barrier is too low for the theory, or from a molecule that the method binds by under 3kT. They haven't been checked against measurements, and aren't rates of growth or etching.", "tables": [{"of": "From intermediate 1 over saddle 2. The molecule can desorb instead, so this doesn't rank gases by how readily they react.", "rates": [{"celsius": 150, "log10_per_second": {"r²SCAN+rVV10": 11.4, "HSE06-D3(BJ)": 11.1, "rev-vdW-DF2": 11.5, "RPBE": null, "ωB97M-V": 11.8}, "spread_in_decades": 0.7}, {"celsius": 250, "log10_per_second": {"r²SCAN+rVV10": 11.7, "HSE06-D3(BJ)": 11.4, "rev-vdW-DF2": 11.8, "RPBE": null, "ωB97M-V": 12.0}, "spread_in_decades": 0.6}, {"celsius": 350, "log10_per_second": {"r²SCAN+rVV10": 11.9, "HSE06-D3(BJ)": 11.7, "rev-vdW-DF2": 12.0, "RPBE": null, "ωB97M-V": 12.2}, "spread_in_decades": 0.5}]}, {"of": "Backwards from the path's end over saddle 1.", "rates": [{"celsius": 150, "log10_per_second": {"r²SCAN+rVV10": -17.9, "HSE06-D3(BJ)": -17.5, "rev-vdW-DF2": -17.2, "RPBE": -18.9, "ωB97M-V": -17.8}, "spread_in_decades": 0.7}, {"celsius": 250, "log10_per_second": {"r²SCAN+rVV10": -12.0, "HSE06-D3(BJ)": -11.7, "rev-vdW-DF2": -11.4, "RPBE": -12.8, "ωB97M-V": -11.9}, "spread_in_decades": 0.6}, {"celsius": 350, "log10_per_second": {"r²SCAN+rVV10": -7.9, "HSE06-D3(BJ)": -7.7, "rev-vdW-DF2": -7.5, "RPBE": -8.6, "ωB97M-V": -7.9}, "spread_in_decades": 0.4}]}]}, "notes": ["The lowest adsorbed complex that was found, at -2.45 eV in r²SCAN+rVV10, is another form of intermediate 1, so no value counts from it.", "A separate search over sites and conformers found no product of this equation alone that lies more than 0.05 eV below this path's."], "states": {"about": "All of these are r²SCAN+rVV10's, unless a key names another method. An atom's number is its place in the cell, and a bonded neighbour is any atom within about 1.3 times the sum of the covalent radii, which at a saddle can be a mere contact. Energies count from the surface before the step, with any arriving gas far away. An imaginary wavenumber is from DFT's curvature along a direction that the optimiser's model gave, so its size is a lower limit. A slab's gap and edges are those of the whole thin slab at its k-points, surface states and underside included, so they aren't the material's own. Where a molecule has no bound empty level, its LUMO is a state of its box. The dipole is the whole cell's, and is positive where its positive end is on top.", "in_order": [{"state": "the surface before the step", "is": "a minimum", "lengths_Å": {"O118–Al139": 1.69}, "bonded_neighbours_Å": {"O118": "Al139 1.69, Al107 1.80, Al104 1.89", "Al139": "O126 1.69, O130 1.69, O118 1.69"}, "bader_charges_e": {"O118": -1.71, "Al139": 2.55}, "gap_eV": {"r²SCAN+rVV10": 5.37, "HSE06-D3(BJ)": 6.18}, "band_edges_from_the_vacuum_eV": {"r²SCAN+rVV10": {"highest_filled": -6.65, "lowest_empty": -1.28}, "HSE06-D3(BJ)": {"highest_filled": -7.37, "lowest_empty": -1.19}}, "dipole_e_Å": 0.01}, {"state": "the arriving gas", "is": "a molecule of BBr₃", "lengths_Å": {"B141–Br144": 1.9}, "bonded_neighbours_Å": {"B141": "Br144 1.90, Br142 1.90, Br143 1.90", "Br144": "B141 1.90"}, "bader_charges_e": {"B141": 1.73, "Br144": -0.58}, "homo_lumo_gap_eV": {"r²SCAN+rVV10": 4.63, "HSE06-D3(BJ)": 5.41}}, {"state": "the path's start", "is": "a minimum", "energy_eV": -0.8, "lengths_Å": {"Br144–Al139": 2.95, "B141–O118": 3.28, "B141–Br144": 1.91, "O118–Al139": 1.69}, "other_bonds_since_the_reactants": "Al134–Br142 and Al135–Br143 formed"}, {"state": "saddle 1", "is": "a saddle", "energy_eV": -0.7, "lengths_Å": {"Br144–Al139": 2.62, "B141–O118": 2.48, "B141–Br144": 1.96, "O118–Al139": 1.73}, "angles_deg": {"B141–Br144–Al139": 83, "O118–Al139–Br144": 88, "Br144–B141–O118": 87, "Al139–O118–B141": 92}, "imaginary_wavenumber_per_cm": 181, "bonded_neighbours_Å": {"O118": "Al139 1.73, Al107 1.83, Al104 2.02", "Al139": "O130 1.69, O126 1.70, O118 1.73, Br144 2.62", "B141": "Br143 1.89, Br142 1.94, Br144 1.96", "Br144": "B141 1.96, Al139 2.62"}, "bader_charges_e": {"O118": -1.65, "Al139": 2.55, "B141": 1.68, "Br144": -0.6, "sum over the atoms from the gas": -0.06}, "gap_eV": {"r²SCAN+rVV10": 3.38, "HSE06-D3(BJ)": 4.38}, "dipole_e_Å": 0.27, "other_bonds_since_the_reactants": "Al134–Br142 formed"}, {"state": "intermediate 1", "is": "a minimum", "energy_eV": -2.45, "lengths_Å": {"Br144–Al139": 2.46, "B141–O118": 1.37, "B141–Br144": 2.16, "O118–Al139": 1.83}, "bonded_neighbours_Å": {"O118": "B141 1.37, Al139 1.83, Al107 2.06", "Al139": "O126 1.69, O130 1.70, O118 1.83, Br144 2.46", "B141": "O118 1.37, Br142 2.08, Br143 2.15, Br144 2.16", "Br144": "B141 2.16, Al139 2.46"}, "bader_charges_e": {"O118": -1.7, "Al139": 2.55, "B141": 1.75, "Br144": -0.61, "sum over the atoms from the gas": -0.01}, "gap_eV": {"r²SCAN+rVV10": 4.51, "HSE06-D3(BJ)": 5.55}, "dipole_e_Å": 0.0, "other_bonds_since_the_reactants": "Al134–Br142 and Al135–Br143 formed, and Al104–O118 parted"}, {"state": "saddle 2", "is": "a saddle", "energy_eV": -2.33, "lengths_Å": {"Br144–Al139": 2.34, "B141–O118": 1.33, "B141–Br144": 2.77, "O118–Al139": 1.88}, "angles_deg": {"B141–Br144–Al139": 64, "O118–Al139–Br144": 91, "Br144–B141–O118": 87, "Al139–O118–B141": 115}, "imaginary_wavenumber_per_cm": 85, "bonded_neighbours_Å": {"O118": "B141 1.33, Al139 1.88, Al107 2.13", "Al139": "O126 1.71, O130 1.71, O118 1.88, Br144 2.34", "B141": "O118 1.33, Br142 2.02, Br143 2.03", "Br144": "Al139 2.34"}, "bader_charges_e": {"O118": -1.71, "Al139": 2.55, "B141": 1.88, "Br144": -0.74, "sum over the atoms from the gas": -0.01}, "gap_eV": {"r²SCAN+rVV10": 4.24, "HSE06-D3(BJ)": 5.25}, "dipole_e_Å": -0.16, "other_bonds_since_the_reactants": "Al134–Br142 and Al135–Br143 formed, and Al104–O118 parted"}, {"state": "the path's end", "is": "a minimum", "energy_eV": -3.32, "lengths_Å": {"Br144–Al139": 2.29, "B141–O118": 1.38, "B141–Br144": 3.84, "O118–Al139": 1.86}, "bonded_neighbours_Å": {"O118": "B141 1.38, Al139 1.86, Al107 2.08", "Al139": "O126 1.73, O130 1.75, O118 1.86, Br144 2.29", "B141": "O118 1.38, O121 1.44, Br143 2.18, Br142 2.23", "Br144": "Al139 2.29"}, "bader_charges_e": {"O118": -1.69, "Al139": 2.55, "B141": 2.04, "Br144": -0.83, "sum over the atoms from the gas": -0.02}, "gap_eV": {"r²SCAN+rVV10": 4.69, "HSE06-D3(BJ)": 5.38}, "dipole_e_Å": -0.57, "other_bonds_since_the_reactants": "O121–B141, Al134–Br142 and Al135–Br143 formed, and Al100–O121 and Al104–O118 parted"}]}, "structures": {"about": "Positions in Å of the reacting groups and the atoms that hold them, with the vacuum along +z. The minima and saddles are r²SCAN+rVV10's. The slab is periodic in its plane, so two bonded atoms may be printed a cell apart.", "the path's start": "Al104 -1.79 2.08 11.46; Al107 -0.90 4.67 11.72; O118 -2.01 3.56 12.61; O121 0.61 4.25 12.61; O126 -3.87 5.80 12.61; O130 -4.88 3.09 12.63; Al134 0.89 2.60 12.86; Al135 0.00 7.25 12.85; Al139 -3.58 4.15 12.87; B141 -0.90 4.61 15.52; Br142 -0.27 2.82 15.58; Br143 0.33 6.06 15.61; Br144 -2.78 4.95 15.60", "saddle 1": "Al104 -1.78 2.07 11.45; Al107 -0.89 4.67 11.74; O118 -1.98 3.61 12.75; O121 0.62 4.24 12.61; O126 -3.86 5.79 12.63; O130 -4.88 3.10 12.60; Al134 0.89 2.60 12.93; Al135 0.01 7.27 12.74; Al139 -3.60 4.15 12.98; B141 -1.49 3.81 15.17; Br142 -0.23 2.37 15.44; Br143 -0.90 5.57 15.54; Br144 -3.39 3.44 15.49", "saddle 2": "Al104 -1.77 1.96 11.26; Al107 -0.87 4.75 11.67; O118 -1.95 3.96 13.32; O121 0.58 4.25 12.60; O126 -3.87 5.81 12.62; O130 -4.81 3.16 12.60; Al134 0.87 2.60 12.98; Al135 -0.01 7.26 13.02; Al139 -3.79 4.29 13.39; B141 -1.29 4.19 14.46; Br142 -0.21 2.74 15.36; Br143 -0.71 5.95 15.30; Br144 -3.76 4.12 15.72", "the path's end": "Al104 -1.77 1.95 11.30; Al107 -0.94 4.73 11.64; O118 -1.94 3.95 13.29; O121 0.32 4.15 12.97; O126 -3.85 5.79 12.59; O130 -4.79 3.18 12.60; Al134 0.86 2.43 13.18; Al135 -0.01 7.24 13.08; Al139 -3.76 4.30 13.46; B141 -0.75 4.20 13.94; Br142 -0.06 2.66 15.40; Br143 -0.49 5.95 15.20; Br144 -4.15 4.32 15.71"}, "run_times": ["search for a molecule's low forms with the learned potential OrbMol-v2 (4 atoms): 11 s on 8 vCPUs (AMD EPYC).", "search for the step's paths with the learned potential PET-MAD and D3(BJ) (144 atoms): 4,101 s on 16 vCPUs (AMD EPYC).", "r²SCAN+rVV10 relaxation, with the learned potential PET-MAD choosing the steps, 6 runs (140 to 144 atoms): 50 to 134 s each on 16 vCPUs (AMD EPYC, Intel Xeon).", "r²SCAN+rVV10 single point, with a search for lower electronic states, 11 runs (140 to 144 atoms): 41 to 194 s each on 16 vCPUs (AMD EPYC, Intel Xeon).", "r²SCAN+rVV10 relaxation of a molecule in the DFT code, with the learned potential PET-MAD choosing the steps (4 atoms): 33 s on 8 vCPUs (AMD EPYC).", "r²SCAN+rVV10 single point of a molecule in the DFT code, with a search for lower electronic states (4 atoms): 36 s on 8 vCPUs (AMD EPYC).", "r²SCAN+rVV10 search for saddles and their ends in the DFT code, with the learned potential PET-MAD choosing the steps, 2 runs (144 atoms): 561 to 649 s each on 16 vCPUs (AMD EPYC, Intel Xeon).", "search for the lowest product with the learned potential PET-MAD and D3(BJ) (144 atoms): 496 s on 16 vCPUs (AMD EPYC).", "rev-vdW-DF2 single point of a molecule in the DFT code, with a search for lower electronic states (4 atoms): 14 s on 8 vCPUs (AMD EPYC).", "RPBE single point of a molecule in the DFT code, with a search for lower electronic states (4 atoms): 9 s on 8 vCPUs (AMD EPYC).", "HSE06-D3(BJ) single point of a molecule in the DFT code, with a search for lower electronic states (4 atoms): 16 s on 8 vCPUs (AMD EPYC).", "ωB97M-V single point of a molecule in the DFT code, with a search for lower electronic states (4 atoms): 49 s on 8 vCPUs (AMD EPYC).", "rev-vdW-DF2 single point, with a search for lower electronic states (140 atoms): 35 s on 16 vCPUs (AMD EPYC).", "RPBE single point, with a search for lower electronic states (140 atoms): 64 s on 16 vCPUs (Intel Xeon).", "HSE06-D3(BJ) single point, with a search for lower electronic states (140 atoms): 135 s on 16 vCPUs (AMD EPYC).", "ωB97M-V single point, with a search for lower electronic states (140 atoms): 586 s on 16 vCPUs (Intel Xeon).", "rev-vdW-DF2 single points on 5 structures in the DFT code, with a search for lower electronic states (144 atoms): 296 s on 16 vCPUs (Intel Xeon).", "RPBE single points on 5 structures in the DFT code, with a search for lower electronic states (144 atoms): 139 s on 16 vCPUs (AMD EPYC).", "HSE06-D3(BJ) single points on 5 structures in the DFT code, with a search for lower electronic states (144 atoms): 837 s on 16 vCPUs (AMD EPYC).", "ωB97M-V single points on 5 structures in the DFT code, with a search for lower electronic states (144 atoms): 4,683 s on 16 vCPUs (Intel Xeon).", "r²SCAN+rVV10 force constants by finite differences in the DFT code, 6 runs (140 to 144 atoms): 339 to 1,001 s each on 16 vCPUs (AMD EPYC, Intel Xeon).", "r²SCAN+rVV10 force constants by finite differences in the DFT code (4 atoms): 62 s on 8 vCPUs (AMD EPYC)."]}